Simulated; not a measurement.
{"formula": "GdCo4B4", "space_group": "P4_2/nmc", "property": "Bader charges", "method": {"name": "r²SCAN, with Bader's analysis of the density", "program": "our DFT code", "known_error": "In our tests on over 100 crystals, our DFT code's and VASP's mean charges of an element differed by 0.01 e in the median, and by about 0.3 e at most, in perchlorates, where our DFT code's match a calculation with all the electrons."}, "notes": ["A Bader charge is not an oxidation state: in a salt it's usually smaller, and in an alloy it also counts how the atoms share the space.", "Our own script averages the atoms' charges, and gives any maximum of the density on a bond between two like atoms of a non-metal or metalloid to those atoms.", "Electrons between the atoms, as in an electride, count as an atom's unless the density has a maximum there.", "The remaining notes are on the crystal's structure and ground state.", "A real form can lie above another if it is made at high pressure or temperature. DFT can also misrank two forms, as r²SCAN puts rutile above anatase, and hcp Co above bcc.", "r²SCAN puts the magnetic metals Cr, Fe and Co too low in energy beside many of their compounds, so one that has been made can seem unstable, most of all where that element is among its competing phases.", "r²SCAN can give a metal moments that are too large, or that the real one lacks, and can choose the wrong order."], "values": {"mean_charges_e": {"Gd": 1.62, "Co": 0.03, "B": -0.43}, "mean_basin_volumes_Å3": {"Gd": 13.9, "Co": 10.2, "B": 8.2}}, "structure": {"origin_choice": 2, "cell": {"a": 5.015, "c": 6.947}, "sites": [["Gd", "2a", 0.75, 0.25, 0.75], ["Co", "8g", 0.25, 0.5054, 0.6169], ["B", "8g", 0.25, 0.0748, 0.9093]], "relaxed_in": "r²SCAN", "starting_structure": "a calculated one from the Materials Project"}, "ground_state": {"method": "r²SCAN", "program": "our DFT code", "energy_above_hull_meV_per_atom": 22, "magnetic_order": "ferromagnetic"}, "notes_on_the_results": {"notes": ["The remaining notes are on the crystal's structure and ground state.", "The crystal lies 22 meV per atom above another structure of this formula, one built by analogy with a form of SmCo₄B₄, in space group P4_2/n."]}, "run_times": {"this_property": ["Our DFT code, r²SCAN single point with Bader charges (18 atoms, 500 k-points, spin-polarised): 44 s on 16 vCPUs (AMD EPYC)."]}}